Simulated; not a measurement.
{"formula": "Sb2S3", "space_group": "Pnma", "property": "the elastic constants, and the bulk, shear and Young's moduli", "method": {"name": "small strains, starting from the crystal as relaxed in vdW-DF2", "program": "VASP 6.6.1", "run_in": "vdW-DF2", "as_run": ["VASP strained the relaxed crystal, in vdW-DF2."], "by_quantity": ["elastic constant C₁₁, elastic constant C₁₂, elastic constant C₁₃, elastic constant C₃₃, elastic constant C₄₄, elastic constant C₆₆: vdW-DF2; from a calculation that gave no moduli"], "in_general": "The cell is strained slightly along each independent direction, its atoms are relaxed, and the elastic constants are read from the stresses, in the ground state's own method and magnetic order. The moduli are Hill's means for a dense polycrystal at 0 K. They say how a perfect crystal gives at first, and nothing of when it yields or breaks. Our DFT code, VASP or ABINIT gives the forces and stresses, and our own scripts fit the constants to them. Outside our DFT code they also relax the atoms, and they correct VASP's stress for its cutoff."}, "notes": ["VASP strained the relaxed crystal, in vdW-DF2."], "caution": "Some of these results are doubtful; see the notes after them.", "values": {"bulk_modulus_in_GPa": null, "shear_modulus_in_GPa": null, "Young's_modulus_in_GPa": null}, "structure": {"cell": {"a": 12.108, "b": 4.009, "c": 11.822}, "sites": [["Sb", "4c", 0.0364, 0.25, 0.1731], ["Sb", "4c", 0.3578, 0.25, 0.9629], ["S", "4c", 0.0499, 0.25, 0.6214], ["S", "4c", 0.2031, 0.25, 0.3117], ["S", "4c", 0.3759, 0.25, 0.5619]], "relaxed_in": "vdW-DF2", "starting_structure": "a measured one from the Crystallography Open Database"}, "notes_on_the_results": {"notes": ["Elastic constants in GPa (atoms relaxed under strains of about 1%, x along a and y in the plane of a and b): C₁₁ = 20.5, C₁₂ = 12.2, C₁₃ = 11.7, C₂₂ = 75.0, C₂₃ = 16.2, C₃₃ = 28.2, C₄₄ = 20.5, C₅₅ = 8.5, C₆₆ = 0.2.", "Hill's mean would give a bulk modulus of 19.9 GPa and a shear modulus of 6.1 GPa. Those may be far off, and don't count as results, since the strain ε₆ costs too little to tell whether the crystal is mechanically stable."]}, "run_times": {"this_calculation": ["The learned potential PET-OMat, finite-difference Hessian to precondition DFT's relaxation, 7 runs (20 atoms): 10 to 12 s each on 4 vCPUs, summing to 78 s.", "VASP, vdW-DF2 relaxation in a fixed cell for the elastic constants, 7 runs (20 atoms, 32 k-points): from 4.7 min (2 steps) to 27 min (7 steps) on 32 vCPUs (AMD EPYC), summing to 1.7 h.", "Together these used 56 vCPU-hours."]}}